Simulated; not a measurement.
{"step": "N2H4* → 2 NH2*", "face": "Rh(211)", "about": "Part of a network of reactions for the thermal atomic layer deposition of Rh on itself. The slab was cut from the crystal at rev-vdW-DF2's lattice (a = 3.811 Å), and is 8.4 Å thick, with its lowest 50% of atoms held. It has (111) terraces three atoms wide, between (100) steps. In rev-vdW-DF2's tests of this slab with Cl, CO and an adatom, a finer k-mesh than the energies' moved an energy of adsorption by up to 0.02 eV (1.3%), a wider cell (where the site was the same) by 0.006 eV (0.4%), and more held layers by 0.03 eV (1.7%), where the percentages are of those energies' mean size. The clean slab has no moment in rev-vdW-DF2, but r²SCAN+rVV10 has a magnetic state that is 2 meV an atom lower, which isn't used.", "method": "Plane-wave PAW DFT in our DFT code. rev-vdW-DF2 made the structures and vibrations, from starts that learned potentials proposed, and r²SCAN+rVV10, optB88-vdW and RPBE are single points on those structures. optB88-vdW is close kin to rev-vdW-DF2, so their agreement shows little, and RPBE has no dispersion, so it binds large fragments too weakly. A star marks what is adsorbed. Each fragment is alone in its cell on a clean face, where a film that grows is crowded and rough. Energies are electronic, with no zero-point energy unless they say so. The slab is Rh72, with its lowest 36 atoms held, in a cell of 1.07 nm² by 25 Å, with a dipole correction. Its k-mesh is 2×2 shifted for structures and 3×3 for energies, which are extrapolated from a Gaussian smearing of 0.2 eV. Each energy had a search for lower electronic states. rev-vdW-DF2's also tested for a magnet, and the other methods have spin only where it found one. Wavenumbers are with the slab held still, so by the reduced mass the stretch of a bond to one of its atoms is too low, by up to about half where that atom is much the lighter. Reactants and products are each at their lowest found, and apart, from runs that aren't among those timed here. Free molecules and solids were relaxed in rev-vdW-DF2 too, in cells and meshes of their own, and each method has one cutoff for them and the slab. Atoms count as bonded within 1.22 times the sum of their covalent radii plus 0.1 Å, and hollows of different stacking aren't told apart.", "search": "The learned potential PET-MAD began 18 scans and 40 guesses with the bonds half made, and refined the lowest, which it also tried at 24 other places. Another learned potential climbed from 32 copies of the lowest tops. DFT tried 2 of the lowest paths, and a lower one may exist. Moves between sites and conformers are taken to be faster than the step. One calculator jumped between all these structures, which is the likely cause of any warning on its trajectory's energy.", "known_errors": ["Against 15 barriers of small molecules on Ru, Rh, Ir and NiAl, derived from measurements (three are those of functionals that match molecular beams, one of them RPBE), the mean absolute error was 0.41 eV (46% of the mean size) in rev-vdW-DF2, 0.50 (55%) in r²SCAN+rVV10, 0.35 (39%) in optB88-vdW and 0.16 (18%) in RPBE. On average rev-vdW-DF2 put the 7 from the gas 0.56 eV (77%) too low, the 5 splittings on the surface 0.29 eV (31%) too low and the 3 recombinations 0.28 eV (22%) too high. In rev-vdW-DF2, 29 differences between them of over 0.2 eV (0.87 on average) were 58% off, and 86% had the right sign. So rev-vdW-DF2 missed our pass mark (0.2 eV and 25%, with differences under 50% off and 85% right in sign). RPBE met it. Trends between faces are barely tested. No measured case had a halogen, a precursor or a large ligand, or was on Mo or a silicide.", "A random 162 steps were searched again on PET-MAD alone, about three times as hard and from another seed. In rev-vdW-DF2 its top was over 0.1 eV lower (about 14% of a typical barrier) in 24, and that much higher in 11. Only 10 of the lower ones were converged saddles that lead to the products, and those were at most 0.5 eV lower.", "As a test of the program alone, VASP made r²SCAN+rVV10 single points on the same structures for 1099 steps of smaller fragments without spin. Its barriers differed from our DFT code's by a mean 0.004 eV (0.6% of their mean size), and by at most 0.03."], "outcome": "The top is a saddle that was converged on DFT's forces, with a negative curvature along its mode. DFT relaxations from its two sides gave the structures before and after it. Those could stop at 0.05 eV/Å, so either may be a shelf and no true minimum.", "top_above_the_reactants_eV": {"rev-vdW-DF2": 0.36, "r²SCAN+rVV10": 0.46, "optB88-vdW": 0.32, "RPBE": 0.26, "range": "0.20 eV, 57% of their mean size (0.14 eV without RPBE)"}, "top_above_the_free_molecule_eV": {"rev-vdW-DF2": -1.43, "r²SCAN+rVV10": -1.52, "optB88-vdW": -1.44, "RPBE": -0.67, "range": "0.85 eV, 67% of their mean size (0.09 eV without RPBE)", "signs": "agree"}, "reaction_energy_eV": {"rev-vdW-DF2": -2.1, "r²SCAN+rVV10": -2.23, "optB88-vdW": -2.12, "RPBE": -2.12, "range": "0.13 eV, 6% of their mean size (0.13 eV without RPBE)", "signs": "agree"}, "rates": {"about": "By transition-state theory, at kT/h over the highest in free energy of the top and the two sides, with no tunnelling, diffusion or count of equivalent paths. Where two fragments meet, a constant is per site, and is to be multiplied by both coverages. The adsorbate's atoms vibrate harmonically on a rigid slab, with imaginary modes and those under 50 cm⁻¹ raised to that, which understates the entropy of what is loosely bound.", "°C": [200, 300, 400], "forward": {"rev-vdW-DF2_zero_point_change_to_the_top_eV": -0.11, "rev-vdW-DF2_prefactor_over_the_top_at_300_°C_per_s": "1.5e+13", "log10_rate_constant_per_s": {"rev-vdW-DF2": [10.5, 11.0, 11.4], "r²SCAN+rVV10": [9.4, 10.2, 10.7], "optB88-vdW": [10.9, 11.4, 11.7], "RPBE": [11.5, 11.9, 12.2], "range": [2.1, 1.7, 1.5], "range_without_RPBE": [1.5, 1.2, 1.0]}}, "backward": {"rev-vdW-DF2_zero_point_change_to_the_top_eV": -0.02, "rev-vdW-DF2_prefactor_over_the_top_at_300_°C_per_s": "1.7e+13", "log10_rate_constant_per_s": {"rev-vdW-DF2": [-12.7, -8.2, -5.0], "r²SCAN+rVV10": [-15.2, -10.2, -6.7], "optB88-vdW": [-12.6, -8.0, -4.8], "RPBE": [-12.0, -7.6, -4.4], "range": [3.2, 2.6, 2.3], "range_without_RPBE": [2.6, 2.2, 1.9]}}, "from_the_gas": {"about": "Of an ideal gas that is trapped at every collision, and then either leaves or takes this step, on 15 sites a nm².", "collisions_per_site_and_s_at_10_Pa": [14000.0, 13000.0, 12000.0], "log10_chance_per_collision": {"rev-vdW-DF2": [0.0, 0.0, 0.0], "r²SCAN+rVV10": [0.0, 0.0, 0.0], "optB88-vdW": [0.0, 0.0, 0.0], "RPBE": [0.0, 0.0, 0.0], "range": [0.0, 0.0, 0.0], "range_without_RPBE": [0.0, 0.0, 0.0]}}}, "in_rev-vdW-DF2": {"apart": {"N2H4*": "N to 1 Rh (×2)", "NH2*": "N to 2 Rh"}, "along_the_path": {"before": {"eV_against_the_top_on_the_structures_mesh": -0.34, "parting_N1–N4_Å": 1.46, "bonded": "N to 1 Rh (×2)"}, "top": {"eV_against_the_top_on_the_structures_mesh": 0.0, "parting_N1–N4_Å": 1.89, "bonded": "N to 1 Rh (×2)"}, "after": {"eV_against_the_top_on_the_structures_mesh": -2.4, "parting_N1–N4_Å": 5.39, "bonded": "N to 2 Rh (×2)"}}, "at_the_top": {"bonds_to_the_slab_Å": {"N1–Rh(s)": [2.0], "N4–Rh(s)": [2.0]}, "own_bonds_Å": {"N1–H2": 1.03, "N1–H3": 1.03, "N4–H5": 1.03, "N4–H6": 1.03}, "bader_charge_e": -0.03, "bader_charges_e": {"N1": -0.77, "H2": 0.37, "H3": 0.38, "N4": -0.77, "H5": 0.38, "H6": 0.37}, "work_function_eV": {"clean": 5.15, "with_it": 3.86}, "d_band_centre_of_the_bonded_atoms_when_clean_eV": -1.6, "largest_move_of_a_slab_atom_Å": 0.07, "wavenumbers_cm-1": "343i 45 80 192 430 434 532 552 773 820 855 876 1436 1467 3320 3328 3431 3435", "structure_Å": "N1 0.00 0.00 1.99; H2 -0.27 -0.70 2.69; H3 0.75 0.59 2.36; N4 -1.47 1.19 1.99; H5 -1.05 2.04 2.37; H6 -2.10 0.77 2.68; Rh(s) 0.12 -0.51 0.06; Rh(s) -1.99 1.21 0.06"}}, "notes": ["No barrier was sought between the gas and its adsorbed state."], "run_times": ["a search for a fragment's poses with the learned potential PET-MAD (78 atoms): 161 s on 16 vCPUs (AMD EPYC).", "a search for a step's saddles with the learned potential PET-MAD (78 atoms): 1,011 s on 16 vCPUs (AMD EPYC).", "rev-vdW-DF2 search for a saddle and its ends in our DFT code, with the learned potential PET-MAD choosing the steps (78 atoms): 714 s on 16 vCPUs (AMD EPYC).", "rev-vdW-DF2 relaxation of a slab in our DFT code (72 atoms): 34 s on 16 vCPUs (AMD EPYC).", "rev-vdW-DF2 single point on a slab in our DFT code, with a search for lower electronic states, 3 runs (72 to 78 atoms): 25 to 1,170 s each on 16 vCPUs (AMD EPYC, Intel Xeon).", "r²SCAN+rVV10 single point on a slab in our DFT code, with a search for lower electronic states, 2 runs (72 to 78 atoms): 122 to 272 s each on 16 vCPUs (AMD EPYC, Intel Xeon).", "optB88-vdW single point on a slab in our DFT code, with a search for lower electronic states, 2 runs (72 to 78 atoms): 38 to 47 s each on 16 vCPUs (AMD EPYC).", "RPBE single point on a slab in our DFT code, with a search for lower electronic states, 2 runs (72 to 78 atoms): 29 to 89 s each on 16 vCPUs (AMD EPYC, Intel Xeon).", "searches for saddles and their ends with a learned potential, and not DFT (78 atoms): 20 s on one shared H100.", "rev-vdW-DF2 force constants of an adsorbate by finite differences in our DFT code (78 atoms): 1,582 s on 16 vCPUs (Intel Xeon)."]}